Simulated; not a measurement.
{"subject": "A step of wet etching: the Si–H bond of Si(OSiH₃)(SiH₃)₂–H, attacked in water by H₂O₂ with F⁻, as an oxidant, with 3 further water molecules", "context": "The cluster is a free molecule that stands for one site of silicon's native oxide, with no lattice to hold it. The etchant is met in buffered HF with H₂O₂. Clusters and etchants are crossed systematically, so this needn't be a workable etch, and one step's rate isn't a film's etch rate.", "cluster_smiles": "[SiH3]O[Si:1]([SiH3])([SiH3])[H:2]", "etchant_smiles": "[OH:3][OH:4].[F-]", "numbered_atoms": "1 is the centre, 2 leaves it, and 3 or an atom like it attacks, and parts from 4. Protons on N, O, S and halogens are free to move, so the names are of the starting forms.", "total_charge": -1, "method": {"search": "A learned potential (OrbMol-v2), with a correction for the solvent that we fitted to DFT, searched at random for the complexes, intermediates and saddles, with protons passing directly or by way of the other molecules. It kept only paths on which the named etchant breaks the named bond, though a water may bind the centre too, and which leave the cluster's other bonds whole. So an attack by another of the molecules, on another bond or on a capping group may be faster. Most of that search ran on a quicker network that we taught to copy the potential, which then refined the lowest. All structures are closed shells, so no path by way of radicals, or of the solid's own electrons and holes, was searched.", "structures_and_vibrations": "B3LYP-D4 in PySCF, in a C-PCM continuum of water with SMD's radii (but at least 2 Å for metals), then converged the lowest candidates, followed each saddle downhill to both its ends by relaxations in short steps, and gave the vibrations, by differences of its forces. Its basis is def2-SVP on H to F, and def2-TZVP on heavier atoms without the main groups' f functions, with diffuse functions on N, chalcogens and halogens. Every structure, vibration and energy here is from DFT or beyond. ", "energies": "Final energies are single points by PySCF, in the def2-TZVPD basis with density fitting, in SMD's continuum of water at 25 °C, with SMD18's radii for Br and I and at least 2 Å for each metal. Elements past Kr have def2's scalar-relativistic core potentials, and there is no other relativity, no spin–orbit coupling and no counterpoise correction. The second continuum is C-PCM, with 1.2 times the van der Waals radii (1.32 Å for H, and at least 2.4 Å for metals) and no surface tensions. The values in a vacuum are on the same structures. There most ions with two or more negative charges don't bind their last electrons, which only the basis holds in. CCSD(T) is a composite estimate of its basis limit in a vacuum, with ωB97M-V's solvation energy added: Hartree–Fock in quadruple zeta, MP2's correlation extrapolated from triple and quadruple zeta (both by PySCF), and Psi4's DLPNO-CCSD(T) less its local MP2 in triple zeta, with its normal cut-offs, but for a tight one on pairs and looser ones on triples. The bases are jun-cc-pV(n+d)Z for H, B to F and Al to Cl, cc-pwCVnZ for the d block, and aug-cc-pwCVnZ less its highest diffuse shell for the heavier p block, with core potentials from Cu on. The d block's outer cores and the heavier p block's d shells are correlated, and other cores are frozen. On 14 small reactions of ours, the local approximation was 0.014 eV (0.6% of their mean size) from canonical CCSD(T) on average, and at most 0.04 eV (3%), and bound every complex a little too weakly.", "charges_and_bond_orders": "Charges, Wiberg's bond orders (both in intrinsic atomic orbitals) and frontier levels are ωB97M-V's in SMD. Atoms are numbered by their lines in that point's own structure, and angles are in degrees.", "free_energies": "A free energy adds to each method's energy the zero-point and thermal terms of a rigid rotor and harmonic oscillator, with Grimme's free-rotor entropy for soft modes, at 1 mol/L. Each state is the lowest arrangement that was found for it, with no symmetry number or entropy of conformers, so values are for one bond. Changes of conformer and of hydrogen bonds, the moves of protons away from an intermediate's centre or within the reactants' and products' complexes, and a metal's uptake of water are all taken to be fast.", "barriers_and_rates": "The barrier is the largest rise in free energy along the path, from the separate reactants, their complex, or any intermediate that is reached before that rise's top. B3LYP-D4, with estimated thermal terms, judges which minima off the path are so reached. But where such a minimum seemed deep enough to raise the barrier, and its way in lay within about 30 kJ/mol of that top, ωB97M-V at 25 °C settles it for all methods. Every method's barrier is along the path that is lowest by ωB97M-V, which needn't be its own lowest. Rates are Eyring's, with no tunnelling or recrossing. The continuum is that of pure water at 25 °C at every temperature, which is a rough stand-in for a hot or concentrated bath, and its own entropy is counted in the energy. Bringing molecules together costs a gas's entropy here, so a barrier from the separate reactants probably grows too fast with temperature, by roughly 15 kJ/mol in 100 K, and these rates give no reliable activation energy."}, "known_errors": "These calculations missed their check against measurements, in every method. On 31 measured rates of molecules in water, ωB97M-V's barriers are 13 kJ/mol (17%) off on average, which is over a hundredfold in rate. It orders 49 of 53 clearly different pairs of molecules' rates rightly, but its differences are about as far off as the measured ones are large. Against 19 etch rates of Si, Ge and their compounds, each taken as one site's barrier, it's 27 kJ/mol (30%) off, and orders only 16 of 21 clear pairs rightly, so it doesn't predict selectivities. Its 22 activation energies are 30 kJ/mol (51%) too low on average. No molecule tested an oxidation, fluoride's attack on Si, or any bond of Si or Ge but Si–O, and nothing tested HfO₂, ZrO₂, a low-k film or any III–V compound but AlN. For Si–Si and Si–H bonds, ωB97M-V's barriers are 4 kJ/mol (5%) off on average against five etch rates of silicon, in baths with no oxidant. In our oxidations by peroxides, ωB97M-V is on average 14 kJ/mol (about 12% of the barrier) above CCSD(T) at 100 highest saddles whose O–O is over 1.7 Å, by up to 49, but on average level with it at 292 shorter ones. So a barrier with a long O–O is probably too high, and its choice between two mechanisms with unlike O–O lengths is unreliable. The products' complex is the lowest oxidised form that was found, which may lie further steps beyond the last saddle. In our own tests, three new searches in place of the one, with an earlier and less thorough way of following them up, moved 102 barriers by 4 kJ/mol (6%) on average, 13 of them by over 10, and by at most 26. Converging and vibrating the structures again in a triple-zeta basis on every atom moved 21 smaller cases' barriers by 1.2 kJ/mol (1.4%) on average, and by at most 4. The forces leave out the grid's response. Adding it, on a finer grid, moved 34 structures' free energies by 0.3 kJ/mol on average (0.4% of a typical barrier), and by at most 3.", "separate_reactants": {"about": "The zero of every level is the cluster alone at 1 mol/L, and the etchant together with its waters at 1 mol/L, each in the continuum. That leaves out the coming together of F⁻ and H₂O₂ from a dilute bath, whose free energy is −6 kJ/mol by ωB97M-V at 1 mol/L, from three waters round each. The etchant's waters are arranged as in a further search, for forms with fewer hydrogen bonds, whose softer vibrations lower the free energy. ", "cluster": {"centre": "Si3", "centre's_charge": 0.69, "centre's_neighbours": [{"atoms": "Si3–H9", "group": "H, which leaves", "length_ang": 1.487, "bond_order": 0.92, "charge": -0.14}, {"atoms": "Si3–O2", "group": "O(Si)", "length_ang": 1.66, "bond_order": 0.72, "charge": -1.01, "hydrogen_bonds_accepted": 0, "angle_from_the_leaving_atom": 107}, {"atoms": "Si3–Si4", "group": "SiH₃", "length_ang": 2.354, "bond_order": 0.96, "charge": 0.35, "angle_from_the_leaving_atom": 109}, {"atoms": "Si3–Si5", "group": "SiH₃", "length_ang": 2.353, "bond_order": 0.96, "charge": 0.36, "angle_from_the_leaving_atom": 110}], "highest_filled_eV": -9.36, "lowest_empty_eV": 0.817}, "etchant_with_its_waters": {"molecules": "H₂O₂ + F⁻ + 3 H₂O", "highest_filled_eV": -10.671, "imaginary_modes_counted_as_real_per_cm": ["10i"]}}, "mechanism": "oxidation in several steps", "lowest_path_found": [{"point": "the reactants' complex", "molecules": "Si₄H₁₀O + H₂O₂ + F⁻ + 3 H₂O", "free_energy_at_25_C_kJ_per_mol": {"ωB97M-V": 43.9, "PBE0-D3(BJ)": 43.8, "r²SCAN-D4": 39.6, "LC-ωPBE-D3(BJ)": 47.7, "ωB97M-V in C-PCM": 42.8}, "energy_without_thermal_terms_by_ωB97M-V_kJ_per_mol": -34.1, "centre": "Si3", "centre's_charge": 0.66, "centre's_neighbours": [{"atoms": "Si3–H6", "group": "H, which leaves", "length_ang": 1.483, "bond_order": 0.92, "charge": -0.14}, {"atoms": "Si3–O2", "group": "O(Si)", "length_ang": 1.668, "bond_order": 0.71, "charge": -0.99, "hydrogen_bonds_accepted": 1, "angle_from_the_leaving_atom": 108}, {"atoms": "Si3–Si4", "group": "SiH₃", "length_ang": 2.353, "bond_order": 0.97, "charge": 0.35, "angle_from_the_leaving_atom": 110}, {"atoms": "Si3–Si5", "group": "SiH₃", "length_ang": 2.351, "bond_order": 0.96, "charge": 0.37, "angle_from_the_leaving_atom": 109}]}, {"point": "saddle 1", "what": "Between the two ends of its descents, Si3–O7 forms, H22 moves from O7 to O10 and H24 moves from O10 to F9.", "unstable_mode_per_cm": "542i", "that_mode_mostly_changes": ["O7–H22", "O10–H22", "F9–H24", "O10–H24"], "free_energy_at_25_C_kJ_per_mol": {"PBE0-D3(BJ)": 68.0, "r²SCAN-D4": 56.0, "LC-ωPBE-D3(BJ)": 75.5, "ωB97M-V in C-PCM": 63.8}, "energy_without_thermal_terms_by_ωB97M-V_kJ_per_mol": -2.1, "centre": "Si3", "centre's_charge": 0.69, "centre's_neighbours": [{"atoms": "Si3–H6", "group": "H, which leaves", "length_ang": 1.484, "bond_order": 0.9, "charge": -0.15}, {"atoms": "Si3–O2", "group": "O(Si)", "length_ang": 1.743, "bond_order": 0.56, "charge": -1.04, "hydrogen_bonds_accepted": 0, "angle_from_the_leaving_atom": 96}, {"atoms": "Si3–Si4", "group": "SiH₃", "length_ang": 2.358, "bond_order": 0.95, "charge": 0.34, "angle_from_the_leaving_atom": 120}, {"atoms": "Si3–Si5", "group": "SiH₃", "length_ang": 2.355, "bond_order": 0.95, "charge": 0.34, "angle_from_the_leaving_atom": 118}, {"atoms": "Si3–O7", "group": "O(O)", "length_ang": 2.156, "bond_order": 0.26, "charge": -0.46, "hydrogen_bonds_accepted": 2, "angle_from_the_leaving_atom": 76}], "other_changing_bonds": [{"atoms": "O7–H22", "length_ang": 1.291, "bond_order": 0.35}, {"atoms": "F9–H24", "length_ang": 1.237, "bond_order": 0.33}, {"atoms": "O10–H22", "length_ang": 1.138, "bond_order": 0.5}, {"atoms": "O10–H24", "length_ang": 1.126, "bond_order": 0.51}]}, {"point": "intermediate 1", "what": "an adduct", "molecules": "Si₄H₁₁O₃⁻ + HF + 3 H₂O", "free_energy_at_25_C_kJ_per_mol": {"ωB97M-V": 58.0, "PBE0-D3(BJ)": 61.4, "r²SCAN-D4": 56.5, "LC-ωPBE-D3(BJ)": 63.7, "ωB97M-V in C-PCM": 49.4}, "energy_without_thermal_terms_by_ωB97M-V_kJ_per_mol": -16.6, "centre": "Si3", "centre's_charge": 0.68, "centre's_neighbours": [{"atoms": "Si3–H6", "group": "H, which leaves", "length_ang": 1.486, "bond_order": 0.89, "charge": -0.16}, {"atoms": "Si3–O2", "group": "O(Si)", "length_ang": 1.8, "bond_order": 0.5, "charge": -1.02, "hydrogen_bonds_accepted": 1, "angle_from_the_leaving_atom": 92}, {"atoms": "Si3–Si4", "group": "SiH₃", "length_ang": 2.351, "bond_order": 0.95, "charge": 0.33, "angle_from_the_leaving_atom": 121}, {"atoms": "Si3–Si5", "group": "SiH₃", "length_ang": 2.36, "bond_order": 0.95, "charge": 0.34, "angle_from_the_leaving_atom": 119}, {"atoms": "Si3–O8", "group": "O(O)", "length_ang": 2.004, "bond_order": 0.35, "charge": -0.47, "hydrogen_bonds_accepted": 2, "angle_from_the_leaving_atom": 79}], "imaginary_modes_counted_as_real_per_cm": ["18i"]}, {"point": "saddle 2", "what": "Between the two ends of its descents, H6–O7 forms, Si3–H6 breaks, O7–O8 breaks and H23 moves from F9 to O8.", "unstable_mode_per_cm": "672i", "that_mode_mostly_changes": ["H6–O7", "O7–O8"], "free_energy_at_25_C_kJ_per_mol": {"ωB97M-V": 115.6, "PBE0-D3(BJ)": 97.9, "r²SCAN-D4": 61.7, "LC-ωPBE-D3(BJ)": 139.7, "ωB97M-V in C-PCM": 103.1}, "energy_without_thermal_terms_by_ωB97M-V_kJ_per_mol": 40.8, "centre": "Si3", "centre's_charge": 0.85, "centre's_neighbours": [{"atoms": "Si3–H6", "group": "H, which leaves", "length_ang": 1.628, "bond_order": 0.52, "charge": -0.17}, {"atoms": "Si3–O2", "group": "O(Si)", "length_ang": 1.727, "bond_order": 0.56, "charge": -1.01, "hydrogen_bonds_accepted": 1, "angle_from_the_leaving_atom": 161}, {"atoms": "Si3–Si4", "group": "SiH₃", "length_ang": 2.355, "bond_order": 0.92, "charge": 0.31, "angle_from_the_leaving_atom": 90}, {"atoms": "Si3–Si5", "group": "SiH₃", "length_ang": 2.353, "bond_order": 0.92, "charge": 0.31, "angle_from_the_leaving_atom": 88}, {"atoms": "Si3–O7", "group": "O(O)", "length_ang": 1.728, "bond_order": 0.62, "charge": -0.55, "hydrogen_bonds_accepted": 1, "angle_from_the_leaving_atom": 62}], "other_changing_bonds": [{"atoms": "H6–O7", "length_ang": 1.741, "bond_order": 0.2}, {"atoms": "O7–O8", "length_ang": 1.683, "bond_order": 0.72}, {"atoms": "O8–H23", "length_ang": 1.36, "bond_order": 0.3}, {"atoms": "F9–H23", "length_ang": 1.037, "bond_order": 0.52}]}, {"point": "the products' complex", "molecules": "Si₄H₁₀O₂ + F⁻ + 4 H₂O", "free_energy_at_25_C_kJ_per_mol": {"ωB97M-V": -401.3, "PBE0-D3(BJ)": -397.8, "r²SCAN-D4": -405.1, "LC-ωPBE-D3(BJ)": -397.4, "ωB97M-V in C-PCM": -405.0}, "energy_without_thermal_terms_by_ωB97M-V_kJ_per_mol": -490.3, "centre": "Si3", "centre's_charge": 1.04, "centre's_neighbours": [{"atoms": "Si3–H6", "group": "H(O), which leaves", "length_ang": 2.31, "bond_order": 0, "charge": 0.38}, {"atoms": "Si3–O2", "group": "O(Si)", "length_ang": 1.667, "bond_order": 0.69, "charge": -1.0, "hydrogen_bonds_accepted": 1}, {"atoms": "Si3–Si4", "group": "SiH₃", "length_ang": 2.355, "bond_order": 0.94, "charge": 0.34}, {"atoms": "Si3–Si5", "group": "SiH₃", "length_ang": 2.353, "bond_order": 0.93, "charge": 0.34}, {"atoms": "Si3–O7", "group": "OH", "length_ang": 1.646, "bond_order": 0.8, "charge": -0.91, "hydrogen_bonds_accepted": 1}]}], "barrier": {"at_25_C_kJ_per_mol": {"ωB97M-V": 115.6, "PBE0-D3(BJ)": 97.9, "r²SCAN-D4": 61.7, "LC-ωPBE-D3(BJ)": 139.7, "ωB97M-V in C-PCM": 103.1}, "range_over_the_methods_kJ_per_mol": 78.0, "that_range_as_percent_of_ωB97M-V's_barrier": 67, "by_ωB97M-V_it_runs": "from the separate reactants to saddle 2", "its_parts_by_ωB97M-V_kJ_per_mol": {"energy_in_a_vacuum": -21.7, "the_continuum": 62.5, "zero_point_energy": 4.1, "thermal_enthalpy": -7.6, "minus_T_times_entropy": 78.3}, "the_same_rise_by_the_structures'_B3LYP-D4_kJ_per_mol": 102.8}, "rates": [{"celsius": 25, "barrier_by_ωB97M-V_kJ_per_mol": 115.6, "log10_of_the_rate_per_second_with_1_mol_per_L_of_etchant_with_its_parts_together": {"ωB97M-V": -7.5, "PBE0-D3(BJ)": -4.4, "r²SCAN-D4": 2.0, "LC-ωPBE-D3(BJ)": -11.7, "ωB97M-V in C-PCM": -5.3}}, {"celsius": 80, "barrier_by_ωB97M-V_kJ_per_mol": 129.0, "log10_of_the_rate_per_second_with_1_mol_per_L_of_etchant_with_its_parts_together": {"ωB97M-V": -6.2, "PBE0-D3(BJ)": -3.6, "r²SCAN-D4": 1.8, "LC-ωPBE-D3(BJ)": -9.8, "ωB97M-V in C-PCM": -4.4}}], "other_minima": [{"point": "intermediate 2", "what": "an adduct", "molecules": "Si₄H₁₀OF⁻ + H₂O₂ + 3 H₂O", "free_energy_at_25_C_kJ_per_mol": {"ωB97M-V": 29.7, "PBE0-D3(BJ)": 37.7, "r²SCAN-D4": 32.9, "LC-ωPBE-D3(BJ)": 36.7, "ωB97M-V in C-PCM": 26.7}, "energy_without_thermal_terms_by_ωB97M-V_kJ_per_mol": -47.7, "centre": "Si3", "centre's_charge": 0.69, "centre's_neighbours": [{"atoms": "Si3–H6", "group": "H, which leaves", "length_ang": 1.479, "bond_order": 0.92, "charge": -0.15}, {"atoms": "Si3–O2", "group": "O(Si)", "length_ang": 1.779, "bond_order": 0.53, "charge": -1.01, "hydrogen_bonds_accepted": 1, "angle_from_the_leaving_atom": 94}, {"atoms": "Si3–Si4", "group": "SiH₃", "length_ang": 2.346, "bond_order": 0.96, "charge": 0.36, "angle_from_the_leaving_atom": 118}, {"atoms": "Si3–Si5", "group": "SiH₃", "length_ang": 2.345, "bond_order": 0.96, "charge": 0.35, "angle_from_the_leaving_atom": 119}, {"atoms": "Si3–F9", "group": "F", "length_ang": 2.061, "bond_order": 0.25, "charge": -0.64, "hydrogen_bonds_accepted": 2, "angle_from_the_leaving_atom": 83}], "imaginary_modes_counted_as_real_per_cm": ["35i"]}], "net_reaction": {"about": "That bond's reaction with the neutral reagent, between separate molecules in the continuum with no explicit water, each at 1 mol/L but for water, which is pure. The path's own products may differ from these, as by taking up water. Against eight measured equilibria, ωB97M-V's net reactions are 28 kJ/mol (109%) too favourable for the four in which HF replaces a borate's OH, and 6 (47%) off on average for the rest.", "smiles": "OO + [SiH3]O[SiH]([SiH3])[SiH3] >> O + O[Si]([SiH3])([SiH3])O[SiH3]", "free_energy_at_25_C_kJ_per_mol": {"ωB97M-V": -431.1, "PBE0-D3(BJ)": -423.4, "r²SCAN-D4": -426.7, "LC-ωPBE-D3(BJ)": -431.0, "CCSD(T)": -441.8, "ωB97M-V in C-PCM": -428.7}, "energy_without_thermal_terms_by_ωB97M-V_kJ_per_mol": -448.7}, "other_saddles_or_held_points": {"about": "These are the structures' own B3LYP-D4 energies, with no thermal terms, above the reactants' complex. None is on the paths above.", "list": [{"between": ["the reactants' complex", "intermediate 2"], "is_a_saddle": false, "energy_kJ_per_mol": 18.5, "changing_bonds_ang": ["Si–F 3.28"]}, {"between": ["the products' complex", "intermediate 2"], "is_a_saddle": true, "energy_kJ_per_mol": 87.9, "changing_bonds_ang": ["Si–H 1.63", "H–O 1.67", "O–O 1.68"]}]}, "starts_in_the_search": 7641, "series": ["Si–H, with SiH₃ or OSiH₃ on the centre, in which what changes is the number of OSiH₃ groups on the centre", "Si(OSiH₃)(SiH₃)₂–H with each etchant"], "structures_ang": {"the separate cluster": ["Si -1.988 0.115 1.607", "O -0.361 0.259 1.408", "Si 0.910 0.146 0.347", "Si 0.977 -1.999 -0.621", "Si 0.717 1.803 -1.314", "H -2.421 -1.257 1.243", "H -2.692 1.095 0.742", "H -2.300 0.384 3.029", "H 2.152 0.371 1.133", "H 2.162 -2.101 -1.514", "H 1.068 -3.056 0.421", "H -0.248 -2.240 -1.430", "H 0.690 3.165 -0.717", "H -0.537 1.604 -2.089", "H 1.871 1.711 -2.247"], "the reactants' complex": ["Si -0.278 -2.964 -0.283", "O 0.675 -1.630 -0.070", "Si 1.072 -0.197 -0.825", "Si -0.261 0.203 -2.723", "Si 3.336 -0.321 -1.447", "H 0.898 0.899 0.160", "O -3.209 0.637 0.484", "O -2.192 -0.377 0.644", "F -1.156 0.231 2.885", "O 1.057 -1.180 2.817", "O -1.622 2.736 -0.149", "O -0.291 2.563 2.215", "H 0.592 -4.126 -0.584", "H -1.029 -3.221 0.965", "H -1.207 -2.740 -1.416", "H 0.142 1.516 -3.294", "H -0.010 -0.846 -3.748", "H -1.714 0.233 -2.423", "H 4.201 -0.584 -0.266", "H 3.766 0.958 -2.075", "H 3.540 -1.420 -2.429", "H -2.681 1.429 0.186", "H -1.797 -0.161 1.549", "H 0.219 -0.649 2.880", "H 1.095 -1.429 1.878", "H -2.097 3.580 -0.170", "H -1.102 2.750 0.698", "H 0.654 2.454 2.030", "H -0.602 1.656 2.509"], "saddle 1": ["Si -3.630 0.509 2.567", "O -2.155 -0.119 2.265", "Si -0.948 -0.091 1.009", "Si -0.582 2.235 0.893", "Si -2.194 -1.032 -0.755", "H 0.025 -0.962 1.713", "O 0.726 -0.214 -0.345", "O 0.593 0.603 -1.536", "F 3.310 -1.803 -2.619", "O 1.512 -2.350 -1.189", "O 3.277 0.783 -2.032", "O 3.096 0.562 0.792", "H -4.061 1.413 1.464", "H -3.610 1.291 3.830", "H -4.640 -0.573 2.704", "H 0.849 2.632 0.820", "H -1.279 2.851 -0.270", "H -1.157 2.890 2.106", "H -3.557 -1.428 -0.296", "H -2.387 -0.080 -1.884", "H -1.548 -2.251 -1.320", "H 1.103 -1.367 -0.787", "H 1.545 0.762 -1.779", "H 2.360 -2.117 -1.892", "H 0.803 -2.780 -1.694", "H 3.368 -0.168 -2.298", "H 3.460 0.777 -1.068", "H 3.517 -0.244 1.125", "H 2.203 0.270 0.477"], "intermediate 1": ["Si 1.782 -1.288 2.457", "O 0.797 -1.130 1.159", "Si -0.367 0.080 0.511", "Si 1.385 1.392 -0.346", "Si -1.333 0.729 2.564", "H -1.054 -0.939 -0.325", "O -1.763 2.581 0.011", "O -1.718 1.209 -0.446", "F -4.024 0.498 -0.508", "O -1.048 0.925 -3.172", "O 1.397 -2.703 -1.007", "O 0.580 -1.364 -3.279", "H 3.170 -1.564 2.006", "H 1.788 -0.044 3.272", "H 1.338 -2.412 3.322", "H 2.313 1.750 0.766", "H 2.189 0.606 -1.323", "H 0.993 2.663 -1.019", "H -1.152 -0.336 3.594", "H -0.703 1.958 3.122", "H -2.793 0.992 2.453", "H -1.263 3.051 -0.680", "H 1.178 -2.182 -0.196", "H -1.315 1.064 -2.238", "H -0.489 0.117 -3.157", "H 0.892 -3.525 -0.919", "H -3.049 0.795 -0.467", "H 1.408 -1.098 -3.706", "H 0.862 -1.822 -2.449"], "saddle 2": ["Si 0.676 -1.402 -2.270", "O -0.315 -0.790 -1.101", "Si -0.319 -0.908 0.622", "Si -0.191 -3.230 0.987", "Si -2.458 -0.039 1.075", "H 0.060 -0.646 2.183", "O 1.108 0.007 0.956", "O 2.025 0.518 -0.360", "F 4.106 1.031 0.714", "O -1.408 1.558 -2.100", "O 0.558 2.563 1.980", "O 0.658 2.859 -0.802", "H -0.136 -2.287 -3.145", "H 1.240 -0.323 -3.113", "H 1.765 -2.215 -1.674", "H 1.188 -3.648 1.371", "H -0.583 -4.069 -0.184", "H -1.086 -3.606 2.119", "H -3.016 -0.733 2.271", "H -3.463 -0.165 -0.020", "H -2.381 1.411 1.420", "H 0.470 2.933 0.159", "H 3.200 0.821 0.254", "H -2.360 1.643 -1.940", "H 0.754 1.627 1.751", "H -0.323 2.536 2.384", "H 1.552 1.366 -0.576", "H -1.154 0.674 -1.753", "H -0.167 2.511 -1.209"], "the products' complex": ["Si 0.698 -2.738 -0.213", "O 0.510 -1.326 0.629", "Si 1.262 0.134 0.912", "Si 3.542 -0.018 0.343", "Si 0.855 0.614 3.179", "H -0.341 1.601 0.128", "O 0.611 1.283 -0.071", "O -2.573 -0.462 -2.171", "F -1.740 1.960 0.425", "O 0.162 0.055 -2.618", "O -2.942 2.297 -1.859", "O -2.414 -0.582 0.647", "H 0.814 -3.856 0.752", "H 1.930 -2.663 -1.036", "H -0.486 -2.944 -1.075", "H 4.149 -1.233 0.950", "H 3.726 -0.079 -1.131", "H 4.263 1.176 0.861", "H 1.386 1.956 3.540", "H 1.522 -0.399 4.041", "H -0.604 0.588 3.468", "H 0.367 0.540 -1.794", "H -2.552 -0.655 -1.206", "H -0.783 -0.198 -2.506", "H -2.347 2.800 -2.435", "H -2.465 2.235 -0.984", "H -2.784 0.500 -2.194", "H -2.224 0.393 0.625", "H -1.540 -0.984 0.790"], "intermediate 2": ["Si 1.959 -1.955 2.030", "O 1.414 -0.528 1.425", "Si 0.673 -0.066 -0.125", "Si 2.237 -0.941 -1.640", "Si -1.374 -1.188 0.086", "H 0.733 1.384 0.158", "O 0.357 1.169 3.246", "O -1.033 0.875 2.994", "F -0.207 0.581 -1.873", "O -1.821 2.901 1.419", "O -1.818 2.575 -1.292", "O -0.998 -0.725 -4.049", "H 3.439 -1.945 2.142", "H 1.558 -3.080 1.144", "H 1.381 -2.171 3.380", "H 2.853 0.136 -2.465", "H 3.352 -1.670 -0.967", "H 1.592 -1.901 -2.578", "H -1.606 -2.087 -1.080", "H -2.524 -0.244 0.139", "H -1.441 -2.042 1.307", "H 0.816 0.562 2.605", "H -1.306 1.615 2.380", "H -1.800 2.765 0.436", "H -1.269 3.683 1.575", "H -1.230 1.819 -1.549", "H -2.704 2.315 -1.587", "H -0.537 -1.576 -4.027", "H -0.696 -0.263 -3.231"]}, "run_times": ["search by a learned potential (OrbMol-v2) plus a model of solvation (29 atoms): 799 s on 32 vCPUs (AMD EPYC).", "convergence of saddles, with the descents to their ends, by B3LYP-D4 in C-PCM water, in PySCF, 5 runs (29 atoms): 478 to 1,495 s each on 8 vCPUs (AMD EPYC).", "relaxation of the lowest candidates by B3LYP-D4 in C-PCM water, in PySCF, 4 runs (29 atoms): 390 to 586 s each on 8 vCPUs (AMD EPYC, Intel Xeon).", "vibrations by B3LYP-D4 in C-PCM water, in PySCF, 6 runs (29 atoms): 548 to 651 s each on 32 vCPUs (AMD EPYC, Intel Xeon).", "def2-TZVPD single points in PySCF, in four functionals in SMD water, and in ωB97M-V also in C-PCM and a vacuum, 14 runs (3 to 29 atoms): 18 to 1,969 s each on 4 vCPUs (AMD EPYC, Intel Xeon).", "search by a learned potential (OrbMol-v2) plus a model of solvation, 3 runs (14 to 16 atoms): 137 to 355 s each on 16 vCPUs (AMD EPYC).", "relaxation of the lowest candidates by B3LYP-D4 in C-PCM water, in PySCF, 5 runs (3 to 16 atoms): 17 to 224 s each on 4 vCPUs (AMD EPYC).", "vibrations by B3LYP-D4 in C-PCM water, in PySCF, 2 runs (15 to 16 atoms): 168 to 179 s each on 16 vCPUs (Intel Xeon).", "vibrations by B3LYP-D4 in C-PCM water, in PySCF, 3 runs (3 to 14 atoms): 7 to 247 s each on 4 vCPUs (AMD EPYC).", "search by a learned potential (OrbMol-v2) plus a model of solvation, 2 runs (3 to 4 atoms): 10 to 60 s each on 4 vCPUs (AMD EPYC)."]}